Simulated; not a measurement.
{"formula": "RbVO(PO4)", "space_group": "P2_12_12_1", "property": "magnetic ordering temperature, exchange couplings and magnons", "method": {"name": "r²SCAN+U (U = 1 eV on V) fit to collinear orders' energies, with a classical Monte Carlo", "program": "The DFT code and UppASD 6.0.2", "known_error": "On oxides and fluorides with a U it was mostly too low, and came within a quarter of the measured ordering temperature for 7 of 9 in our first test but only 1 of 11 in a second, where it gave 0.1 to 2 times the measured one, and it was far too high for a ferromagnetic iodide."}, "notes": ["These values belong to the calculated collinear order, which may well not be the real one, and another order would have others.", "The couplings are from the energies of collinear orders, with the relaxed crystal held. 16 runs were made, in cells of up to 64 atoms. The k-meshes have 12 to 27 points.", "The Curie–Weiss temperature is much rougher than an ordering temperature, and can have the wrong sign where couplings compete.", "A coupling's neighbours are the number of such pairs that an atom of its first site has, on average.", "With the same couplings, quantum spins S would have mean-field and Curie–Weiss temperatures (S + 1)/S times as large as these classical ones.", "With a U the couplings and magnons may still be too strong. Classical spins order too low, which can hide that in the temperature.", "The remaining notes are on the crystal's structure and ground state.", "A real form can lie above another if it is made at high pressure or temperature. DFT can also misrank two forms, as r²SCAN puts rutile above anatase, and hcp Co above bcc.", "r²SCAN+U can choose the wrong magnetic order, or give one to a crystal that really has none.", "A U can give moments to a compound with one d electron that really has none, as it does the metal SrVO₃, and VO₂, whose ions really pair."], "caution": "The crystal's structure or ground state is in some doubt; see the notes after the results.", "structure": {"cell": {"a": 7.622, "b": 7.925, "c": 8.335}, "sites": [["Rb", "4a", 0.1204, 0.045, 0.2725], ["V", "4a", 0.1119, 0.4625, 0.621], ["P", "4a", 0.1249, 0.3197, 0.9036], ["O", "4a", 0.0203, 0.93, 0.6752], ["O", "4a", 0.0619, 0.1405, 0.9352], ["O", "4a", 0.0682, 0.3318, 0.4811], ["O", "4a", 0.1886, 0.3933, 0.0639], ["O", "4a", 0.232, 0.669, 0.272]], "relaxed_in": "r²SCAN+U (U = 1 eV on V)", "starting_structure": "a measured one from the Crystallography Open Database"}, "values": {"curie_temperature_K": 3.4, "mean_field_temperature_K": 5.1, "curie_weiss_temperature_K": 5.1, "model_keeps_the_order": true, "magnon_bandwidth_meV": 4.8, "spin_wave_stiffness_meV_Å2": 9.4, "exchange_stiffness_pJ_per_m": 0.03, "mean_spins_with_what_they_induce_μB": {"V": 1.0}, "chief_couplings": [{"pair": "V–V", "distance_Å": 4.71, "neighbours": 2, "J_meV": 0.06}, {"pair": "V–V", "distance_Å": 4.82, "neighbours": 2, "J_meV": 0.27}, {"pair": "V–V", "distance_Å": 5.47, "neighbours": 2, "J_meV": 0.0}, {"pair": "V–V", "distance_Å": 6.27, "neighbours": 2, "J_meV": 0.33}, {"pair": "V–V", "distance_Å": 6.94, "neighbours": 2, "J_meV": 0.0}, {"pair": "V–V", "distance_Å": 7.44, "neighbours": 2, "J_meV": 0.0}]}, "ground_state": {"method": "r²SCAN+U", "program": "dft", "energy_above_hull_meV_per_atom": 22, "magnetic_order": "ferromagnetic", "kind_of_order_is_decided_in_this_method": false}, "notes_on_the_results": {"notes": ["They are fitted to E = −Σ J e·e over pairs of unit vectors, so a positive J favours parallel spins. There are 7 couplings, out to 7.5 Å, which take in those of longer bonds. Of the couplings, 1 is too small to tell from none, and taken as none. The fit misses the energies by 0.00 meV per spin, where those energies span 1.2 meV per spin.", "All of one atom's couplings add up to: V +1.32 meV.", "In the model this order is stable against every small turn, so no spiral, canting or other order lies lower.", "The magnons are from linear spin-wave theory without anisotropy. Their stiffness is the geometric mean of three principal values that run from 7.3 to 11 meV Å².", "The remaining notes are on the crystal's structure and ground state.", "The crystal lies 22 meV per atom above another structure of this formula, one built by analogy with a form of RbTiPO₅, in space group Pna2_1.", "The magnetic order is undecided, since the lowest states are too close to rank with confidence.", "The gap depends on the order: in r²SCAN+U and on the same k-points, another state, with opposed spins and no net moment, has a gap that is 0.08 eV wider."]}, "run_times": {"this_property": ["r²SCAN+U single point, 16 runs (spin-polarised): from 18 s (32 atoms, 3×3×3 k-mesh) to 91 s (64 atoms, 12 k-points) on 16 vCPUs, summing to 10 min.", "UppASD, classical Heisenberg Monte Carlo temperature scan with the model's ground state and spin waves (4 spins and 24 couplings per cell, supercells of some thousands of spins): 18 s on 16 vCPUs (Intel Xeon).", "Together these used 2.7 vCPU-hours."]}}